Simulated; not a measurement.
{"formula": "CsGeBr3", "space_group": "R3m", "property": "relaxed structure and ground state", "method": {"name": "revPBE", "program": "dft", "in_general": "The crystal is relaxed with density functional theory in a plane-wave PAW code, using revPBE, a GGA functional, with spin. DFT starts from a learned potential's guess (PET-MAD or PET-OMat) where that lies near the starting structure, and from the starting structure too where the guess goes far. A few collinear magnetic orders are tried wherever a moment survives, and the relaxation keeps the starting symmetry unless such an order lowers it. All this is at 0 K, for perfectly ordered crystals, without zero-point energy, spin–orbit coupling, a Hubbard U or long-range dispersion forces."}, "values": {"volume_Å3_per_atom": 48.56, "density_g_per_cm3": 3.05, "formation_energy_eV_per_atom": -1.138, "band_gap_eV": 2.62, "least_direct_gap_eV": 2.62, "magnetic_order": "none"}, "structure": {"cell": {"a": 8.206, "c": 12.489}, "sites": [["Cs", "3a", 0, 0, 0], ["Ge", "3a", 0, 0, 0.5225], ["Br", "9b", 0.1555, 0.8445, 0.4223]], "relaxed_in": "revPBE", "starting_structure": "a calculated one from the Materials Project", "before_relaxation": {"space_group": "R3m", "cell": {"a": 7.939, "c": 10.005}, "sites": [["Cs", "3a", 0, 0, 0], ["Ge", "3a", 0, 0, 0.4758], ["Br", "9b", 0.1589, 0.8411, 0.3452]]}}, "notes_on_the_results": {"notes": ["Relaxed CsGeBr₃: space group R3m, 5 atoms in the primitive cell, 48.56 Å³ per atom, 3.05 g/cm³", "Neighbours: Cs has 9 Br (3 at 3.96 and 6 at 4.25 Å). Ge has 3 Br at 2.54 Å [GeBr₃ trigonal pyramid]. Br has 1 Ge at 2.54 Å and 3 Cs (1 at 3.96 and 2 at 4.25 Å).", "DFT ends in this structure from a learned potential's guess, which lay near the starting structure.", "Formation energy: −1.138 eV per atom, from bcc Cs (space group Im-3m), Ge (space group Fd-3m) and solid Br₂ (space group Cmce).", "Magnetism: no moments survive from a start with parallel spins.", "Band gap (revPBE): 2.62 eV, direct, at the zone-boundary point k = (0, 0, 1.5). Here k is in the reciprocal axes of the conventional cell."]}, "run_times": {"this_calculation": ["revPBE single point (5 atoms, 54 k-points, spin-polarised): 6 s on 4 vCPUs (AMD EPYC).", "revPBE relaxation, 3 runs (5 atoms): from 5 s (50 k-points, 2 steps) to 12 s (54 k-points, 16 steps) on 4 vCPUs (AMD EPYC), summing to 23 s.", "revPBE single point with band energies, 2 runs (5 atoms, 50 k-points): 4 s (bands at 3 k-points) and 7 s (bands at 44 k-points) on 4 vCPUs (AMD EPYC).", "Together these used 2.7 vCPU-minutes."]}}